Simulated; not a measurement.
{"formula": "WTe2", "space_group": "P6_3/mmc", "property": "core-level shift in X-ray photoemission", "of": {"line": "Te 3d", "reference": "NiTe₂, in space group 164"}, "method": {"name": "r²SCAN without spin–orbit coupling, with a core electron taken out of one atom in a supercell of 54 atoms, and the valence electrons relaxed (ΔSCF). Our own script subtracts the reference crystal's result", "program": "VASP 6.6.1, with our DFT code and pydefect 0.10.1 for a charged supercell's images", "known_error": "In our tests on 31 lines of mostly covalent crystals with a gap and no oxygen or halogen, it missed the measured shifts by 0.3 eV on average, usually too high, and by about 0.9 in diamond, AlN and ZnS, while in ionic oxides most shifts were about 1 eV too high."}, "notes": ["The hole leaves the supercell charged. The screening part includes a correction of +0.10 eV for its periodic images, with the electrons' permittivity of 8.2 to 17.6 that our DFT code gives in r²SCAN.", "Counted from the valence band's top, as the known error's measurements of such crystals are too, a shift tells as much of that top as of the atom's charge. Counted from the Fermi level, as most spectra are, the line would lie higher by up to that top's real distance from the conduction band. The top is r²SCAN's, whose error differs between kinds of state, so a small shift between two crystals with unlike tops may be the functional's.", "If the valence band's top is mainly of the p states of Te, spin–orbit coupling would raise it, and the shift with it, by tenths of an eV.", "A positive shift is a higher binding energy than the reference's. The initial-state part is from the level's depth in the ground state, and the screening part is positive where the hole is screened less well than in the reference. Satellites, vibrations and surfaces are left out.", "The level's depth is from the crystal's own cell, and the screening part from two runs of the supercell with the same settings, with the hole and without. There the hole's atom is a species of its own, and the others may have softer PAW files.", "The reference was calculated at its measured structure.", "The remaining notes are on the crystal's structure and ground state.", "A real form can lie above another if it is made at high pressure or temperature. DFT can also misrank two forms, as r²SCAN puts rutile above anatase, and hcp Co above bcc.", "Without spin–orbit coupling, a narrow gap in r²SCAN+rVV10 of a compound of Sb, Te, Hg or Tl can be too wide as well as too narrow.", "With spin–orbit coupling a gap in r²SCAN+rVV10 is usually too narrow, so it needn't be nearer the real one than the gap without."], "caution": "The crystal's structure or ground state is in some doubt; see the notes after the results.", "values": {"binding_energy_from_the_valence_band_top_eV": 572.63, "binding_energy_shift_eV": 0.01, "initial_state_part_eV": -0.76, "screening_part_eV": 0.77, "counted_from": "the valence band's top", "reference_counted_from": "the Fermi level"}, "structure": {"cell": {"a": 3.539, "c": 14.212}, "sites": [["W", "2c", "1/3", "2/3", 0.25], ["Te", "4f", "1/3", "2/3", 0.6234]], "relaxed_in": "r²SCAN+rVV10", "starting_structure": "a calculated one from the Materials Project"}, "ground_state": {"method": "r²SCAN+rVV10", "program": "our DFT code", "energy_above_hull_meV_per_atom": 30, "magnetic_order": "none"}, "notes_on_the_results": {"notes": ["The remaining notes are on the crystal's structure and ground state.", "The crystal lies 30 meV per atom above another structure of this formula, one from the Materials Project in space group Pmn2_1."]}, "run_times": {"this_property": ["Our DFT code, r²SCAN DFPT permittivity and Born charges with their ground state (6 atoms, 300 k-points, further k-points of its own for the field's response): 23 s on 16 vCPUs (AMD EPYC).", "pydefect, image-charge correction: 2 s on 4 vCPUs (AMD EPYC).", "Its runs, timed or not, include those on its reference."]}}